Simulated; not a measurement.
{"formula": "C10H18CaCl2N2O4", "space_group": "P2_1/c", "property": "point defect", "of": {"defect": "H vacancy", "site": ["H", "4e", 0.3896, 0.1914, 0.5477]}, "method": {"name": "r²SCAN+rVV10 supercell at one k-point, searched from several starting structures in PBEsol, corrected for its size, and set against HSE06's band edges", "program": "VASP 6.6.1, with our DFT code for the band edges and the permittivity, and pydefect 0.10.1 for the correction"}, "notes": ["The remaining notes are on the crystal's structure and ground state.", "The gap in r²SCAN+rVV10 is typically 20 to 30% too narrow, by our tests."], "caution": "Some of these results are doubtful; see the notes after them.", "values": {"stable_charges": null, "transition_levels": null, "formation_energy_with_fermi_level_at_valence_band_top_eV": null, "formation_energy_with_fermi_level_in_mid_gap_eV": null}, "structure": {"cell": {"a": 10.581, "b": 9.197, "c": 7.417, "beta": 107.44}, "sites": [["Ca", "2a", 0, 0, 0], ["C", "4e", 0.0906, 0.1393, 0.633], ["C", "4e", 0.2011, 0.1018, 0.5473], ["C", "4e", 0.3306, 0.1812, 0.6454], ["C", "4e", 0.3755, 0.5686, 0.2077], ["C", "4e", 0.3998, 0.078, 0.8053], ["O", "4e", 0.0477, 0.2335, 0.1085], ["O", "4e", 0.052, 0.0404, 0.7212], ["N", "4e", 0.2355, 0.5571, 0.0784], ["H", "4e", 0.1648, 0.1224, 0.396], ["H", "4e", 0.1698, 0.6032, 0.1396], ["H", "4e", 0.2261, 0.606, 0.9493], ["H", "4e", 0.3119, 0.2097, 0.1895], ["H", "4e", 0.3533, 0.0802, 0.9185], ["H", "4e", 0.3896, 0.1914, 0.5477], ["H", "4e", 0.3818, 0.6623, 0.2991], ["H", "4e", 0.4394, 0.585, 0.1181], ["H", "4e", 0.5054, 0.1001, 0.8635], ["Cl", "4e", 0.2551, 0.5877, 0.6718]], "relaxed_in": "r²SCAN+rVV10", "starting_structure": "a measured one from the Crystallography Open Database"}, "ground_state": {"method": "r²SCAN+rVV10", "program": "our DFT code", "energy_above_hull_meV_per_atom": 113, "magnetic_order": "none"}, "notes_on_the_results": {"notes": ["Charges from +3 to −1 were calculated, in a supercell of 148 atoms whose images lie 11.0 Å apart. There, at one mean-value k-point, away from Γ, VASP relaxed ten defect structures with PBEsol, and then, with r²SCAN+rVV10, the best at each charge that the defect held. A relaxation stops, often at its first step in the second functional, once it is predicted to gain under 4 meV more in the first or 8 meV in the second, and that gain is counted. One that runs out of steps may have up to 50 meV left. The size correction (after Kumagai and Oba) uses a static permittivity of 4.0 to 5.1 by axis. Of two sites it is on the one that is lowest at a charge of +1, by 1.07 eV in PBEsol. Its other charges were started only there, and on another site its levels may differ. Of the nine sites that H has, only three were calculated.", "The band edges are HSE06's, by our DFT code, 6.7 eV apart. Aligned by the mean electrostatic potential, HSE06's valence-band top lies 0.65 eV below r²SCAN+rVV10's, and its conduction-band bottom 0.54 eV above r²SCAN+rVV10's, whose gap is 5.48 eV with the supercell's settings. Unless it is said below, a deep level stays put while those edges move, so its depth changes by that edge's shift.", "The defect's levels aren't settled, since at a charge of +3 a run didn't finish or didn't settle.", "The study goes on without counting those runs of the defect, so none of the numbers below is settled. That leaves no calculated state at a charge of +3, though one there may be stable. It may lie far lower, so any formation energy below may be far too high, and any charge beyond those that were calculated is a guess. As the Fermi level rises through the gap, the defect's charge goes from +1 to 0, then −1. (+1/0) lies 2.30 eV above the valence-band top and 4.37 eV below the conduction-band bottom. (0/−1) lies 5.02 eV above the valence-band top and 1.66 eV below the conduction-band bottom.", "At a charge of +1, its nearest C (at first 1.09 Å away) moves about 0.2 Å outwards. At a charge of 0, with one unpaired electron and 70% of the atoms' spin on one C, its nearest C (at first 1.09 Å away) moves about 0.25 Å outwards. At a charge of −1, its nearest C (at first 1.09 Å away) moves by under 0.05 Å on average.", "Formation energy, not settled: 1.65 eV with the Fermi level in mid-gap (−0.66 eV at the valence-band top and −0.01 eV at the conduction-band bottom), with a chemical potential, counted from the element at 0 K, of −0.32 eV for H, in equilibrium with elemental C, solid CH₄ from the Materials Project, solid CaCO₃ from the Materials Project, solid NH₄Cl from the Materials Project, solid CaCO₃·6H₂O from the Materials Project and solid CaCl₂·6H₂O from the Materials Project. By these energies the crystal can't form from Cl₂, H₂, N₂ and O₂ at 1000 K and 1 bar (−1.20 eV for Cl, −0.71 eV for H, −1.03 eV for N and −1.10 eV for O), so, of the growths that its competing phases allow, the one that needs the least of those gases is taken, whether or not it is the best. Where the energy is below zero, the defect would form until it had moved the Fermi level. These energies put the crystal 113 meV per atom above its competing phases of other formulas, so it is taken as level with them, which narrows the chemical potentials' range or fixes them.", "At a charge of +1 the defect can capture an electron from the conduction-band bottom, which frees 4.37 eV. Its luminescence isn't settled, since its levels aren't, so these numbers are only for information. The atoms then move, by 6.6 amu^½ Å in mass-weighted distance, and give 3.50 eV to phonons, so the emission peaks at 0.87 eV. Of that relaxation, 0.24 eV is the correction for the cell's size, mostly for the ions' polarisation beyond it. The motion and its forces are only those within the cell. By the forces that set off that motion, the phonons' mean energy is 28 meV, and so the Huang–Rhys factor is 123. That makes the band 0.74 eV wide at half its height in the cold, and 1.05 eV at 300 K. The two states' parabolas cross 0.05 eV up, which is the classical barrier to capture without light. Any error in HSE06's gap passes into these energies.", "At a charge of +3 at least one starting structure didn't settle, or rearranged the whole cell, and is left out. It didn't settle on every site, so a lower one may have been missed."], "on_the_method": {"known_error": "This sort of defect wasn't checked systematically, but donors' levels deeper than 0.1 eV were 0.4 eV from measured ones on average, and anion vacancies' 0.6 eV; formation energies were 0.5 eV off for Schottky and Frenkel pairs, nearly all in halides, and a like calculation of neutral oxygen vacancies was 0.8 eV off."}}, "run_times": {"this_property": ["Our DFT code, r²SCAN single point, 2 runs (74 atoms): 11 s (20 k-points) and 20 s (60 k-points) on 16 vCPUs (AMD EPYC).", "Our DFT code, r²SCAN single point with band energies, 3 runs (74 atoms, 20 k-points): from 17 s (bands at 10 k-points) to 36 s (bands at 63 k-points) on 16 vCPUs (AMD EPYC), summing to 79 s.", "Our DFT code, HSE06 single point with band energies (74 atoms, 12 k-points, bands at 3 k-points): 3.3 min on 32 vCPUs (Intel Xeon).", "Our DFT code, r²SCAN single point with band energies (74 atoms, 30 k-points, bands at 4 k-points): 24 s on 16 vCPUs (Intel Xeon).", "Our DFT code, r²SCAN DFPT Γ-point phonons, permittivity and Born charges with their ground state (74 atoms, 20 k-points, further k-points of its own for the field's response): 6.0 min on 16 vCPUs (Intel Xeon).", "pydefect, finite-size charge corrections, 8 runs: 2 to 3 s each on 4 vCPUs, summing to 21 s.", "Its runs, timed or not, include those on the perfect crystal, and any on an element, but not those behind its hull of competing phases."]}}